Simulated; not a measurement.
{"formula": "Zn2V2O7", "space_group": "P-1", "property": "electric field gradients and quadrupole couplings", "method": {"name": "r²SCAN", "program": "dft", "known_error": "In our tests on 74 crystals, 83 quadrupole couplings of various elements lay typically 10% from the measured ones, and within 25% four times in five, though small ones can be far off."}, "notes": ["The gradients are for atoms at rest. Vzz is the tensor's principal value of largest size. A coupling is the size of eQVzz/h, for the isotope's tabulated quadrupole moment Q (Stone, IAEA, INDC(NDS)-0833, 2021). A site's number counts its element's sites in the structure's order.", "The remaining notes are on the crystal's structure and ground state.", "In our tests on thirteen oxides of pentavalent V, the gap in r²SCAN was from 13% narrower than the measured one to 30% wider, and more often wider."], "caution": "Some of these results are doubtful; see the notes after them.", "values": {"sites": {"Zn1": {"Vzz_1e21_V_per_m2": 4.3, "asymmetry": 0.25, "isotope": "67Zn", "quadrupole_coupling_size_MHz": 12.7, "highest_NQR_line_MHz": 3.76}, "Zn2": {"Vzz_1e21_V_per_m2": 3.93, "asymmetry": 0.94, "isotope": "67Zn", "quadrupole_coupling_size_MHz": 11.6, "highest_NQR_line_MHz": 3.1}, "V1": {"Vzz_1e21_V_per_m2": 6.15, "asymmetry": 0.35, "Vzz_axis": "at 88° to its shortest bond (to O)", "isotope": "51V", "quadrupole_coupling_size_MHz": 7.73, "highest_NQR_line_MHz": 1.64}, "V2": {"Vzz_1e21_V_per_m2": 2.99, "asymmetry": 0.19, "Vzz_axis": "at 71° to its shortest bond (to O)", "isotope": "51V", "quadrupole_coupling_size_MHz": 3.76, "highest_NQR_line_MHz": 0.803}, "O1": {"Vzz_1e21_V_per_m2": -5.18, "asymmetry": 0.49, "isotope": "17O", "quadrupole_coupling_size_MHz": 3.21, "highest_NQR_line_MHz": 0.924}, "O2": {"Vzz_1e21_V_per_m2": 3.83, "asymmetry": 0.93, "isotope": "17O", "quadrupole_coupling_size_MHz": 2.37, "highest_NQR_line_MHz": 0.634}, "O3": {"Vzz_1e21_V_per_m2": 2.71, "asymmetry": 0.91, "isotope": "17O", "quadrupole_coupling_size_MHz": 1.68, "highest_NQR_line_MHz": 0.45}, "O4": {"Vzz_1e21_V_per_m2": 3.15, "asymmetry": 0.22, "isotope": "17O", "quadrupole_coupling_size_MHz": 1.95, "highest_NQR_line_MHz": 0.579}, "O5": {"Vzz_1e21_V_per_m2": -4.57, "asymmetry": 0.19, "isotope": "17O", "quadrupole_coupling_size_MHz": 2.83, "highest_NQR_line_MHz": 0.843}, "O6": {"Vzz_1e21_V_per_m2": 3.92, "asymmetry": 0.27, "isotope": "17O", "quadrupole_coupling_size_MHz": 2.43, "highest_NQR_line_MHz": 0.718}, "O7": {"Vzz_1e21_V_per_m2": 3.51, "asymmetry": 0.48, "isotope": "17O", "quadrupole_coupling_size_MHz": 2.17, "highest_NQR_line_MHz": 0.626}}}, "structure": {"cell": {"a": 5.09, "b": 5.434, "c": 10.569, "alpha": 102.1, "beta": 100.43, "gamma": 102.3}, "sites": [["Zn", "2i", 0.0377, 0.2878, 0.0758], ["Zn", "2i", 0.3825, 0.2363, 0.392], ["V", "2i", 0.012, 0.3942, 0.631], ["V", "2i", 0.4277, 0.1791, 0.8567], ["O", "2i", 0.1232, 0.3843, 0.2728], ["O", "2i", 0.206, 0.8994, 0.4276], ["O", "2i", 0.2167, 0.0703, 0.9535], ["O", "2i", 0.2451, 0.4819, 0.5284], ["O", "2i", 0.2629, 0.6189, 0.0471], ["O", "2i", 0.2593, 0.354, 0.7599], ["O", "2i", 0.4796, 0.9266, 0.7567]], "relaxed_in": "r²SCAN", "starting_structure": "a guess, made by putting other elements into another crystal's structure, and relaxing or resizing it with learned potentials"}, "ground_state": {"method": "r²SCAN", "program": "dft", "energy_above_hull_meV_per_atom": 13, "magnetic_order": "none"}, "notes_on_the_results": {"notes": ["By Löwdin's projections, V1's d orbitals hold 3.20 electrons, and dxy + dx²−y² − (dxz + dyz)/2 − dz² is +0.19, with z along the axis of Vzz; V2's d orbitals hold 3.24 electrons, and dxy + dx²−y² − (dxz + dyz)/2 − dz² is +0.12, with z along the axis of Vzz. These counts move charge from anions to cations, so they compare only between sites with like neighbours, and to about 0.03 electron. A positive imbalance makes Vzz more positive, but uneven p orbitals, which aren't counted, often outweigh it.", "Where the asymmetry is near 1, Vzz's sign and axis say little.", "The remaining notes are on the crystal's structure and ground state.", "The crystal lies 13 meV per atom above another structure of this formula, one from the Materials Project in space group C2/c."]}, "run_times": {"this_property": ["r²SCAN single point with electric field gradients (22 atoms, 168 k-points): 18 s on 16 vCPUs (AMD EPYC).", "r²SCAN single point (22 atoms, 168 k-points): 25 s on 16 vCPUs (AMD EPYC).", "Together these used 11 vCPU-minutes."]}}